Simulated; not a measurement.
{"formula": "La2NiRu", "space_group": "P2_1/m", "property": "Mössbauer parameters", "of": {"nucleus": "99Ru"}, "method": {"name": "r²SCAN", "program": "dft", "known_error": "In our tests its isomer shifts missed 11 measured ones by 0.06 mm/s on average, of a range of 1.9."}, "notes": ["The parameters are for atoms at rest. Velocities are for the γ ray of 89.4 keV. The coupling is eQVzz, for the excited level's tabulated quadrupole moment Q of +231 mb (Stone, IAEA, INDC(NDS)-0833, 2021).", "The isomer shift is against Ru metal, from the density at the nucleus by a straight line that is fitted to the measured shifts of 11 sites. Four of those are complex ions, which we calculated in salts of our own choice. We haven't compared this nucleus's calculated couplings with measured ones.", "Where the asymmetry is near 1, the signs and Vzz's axis say little."], "values": {"sites": {"Ru": {"isomer_shift_mm_per_s": 0.09, "quadrupole_coupling_mm_per_s": 0.46, "Vzz_1e21_V_per_m2": 5.98, "asymmetry": 0.87, "Vzz_axis": "along c"}}}, "structure": {"cell": {"a": 6.152, "b": 4.003, "c": 7.926, "beta": 108.5}, "sites": [["La", "2e", 0.2225, 0.25, 0.4238], ["La", "2e", 0.2264, 0.25, 0.9374], ["Ni", "2e", 0.6395, 0.25, 0.2867], ["Ru", "2e", 0.6471, 0.25, 0.7827]], "relaxed_in": "r²SCAN", "starting_structure": "a calculated one from the Alexandria database"}, "ground_state": {"method": "r²SCAN", "program": "dft", "energy_above_hull_meV_per_atom": 44, "magnetic_order": "none"}, "notes_on_the_results": {"notes": ["By Löwdin's projections, Ru's d orbitals hold 7.59 electrons, and dxy + dx²−y² − (dxz + dyz)/2 − dz² is −0.08, with z along the axis of Vzz. These counts move charge from anions to cations, so they compare only between sites with like neighbours, and to about 0.03 electron. A positive imbalance makes Vzz more positive, but uneven p orbitals, which aren't counted, often outweigh it."]}, "run_times": {"this_property": ["r²SCAN single point with electric field gradients, 2 runs (8 atoms): 27 s (1,008 k-points) and 46 s (2,156 k-points) on 16 vCPUs (AMD EPYC).", "r²SCAN single point (8 atoms, 480 k-points): 19 s on 16 vCPUs (AMD EPYC).", "Together these used 25 vCPU-minutes."]}}